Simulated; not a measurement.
{"formula": "Tl2HgPdCl6", "space_group": "C2/m", "property": "refractive index and optical absorption", "method": {"name": "r²SCAN+rVV10 by independent particles, moved to HSE06's gap, without excitons, local fields, phonons or spin–orbit coupling", "program": "dft", "known_error": "In our tests on 54 crystals with direct gaps over 1.2 eV, it missed the refractive index measured below the gap by 3% on average, while Abbe numbers were about a quarter too high, and absorption near the edge was often only half the measured."}, "notes": ["If p, d or f levels of Tl and Hg form a band edge, spin–orbit coupling mixes them, which can brighten a weak or forbidden transition, though not one that parity forbids, and can shrink the spread between polarisations.", "If this gap lies between the filled and the empty d levels of Pd, excitations within that shell can absorb light far below it.", "The onsets share the error of HSE06's gap. We have no test on such crystals, and in our tests on nine compounds of Pd, Pt or Ir without moments, none an oxide, fluoride or chloride, HSE06 missed the measured gap by 0.3 eV on average, either way.", "In our tests on five halides of Tl or Pb, HSE06's gap with the coupling was 0.4 to 1.0 eV narrower than the measured one.", "Coordinates of k are in the reciprocal axes of the conventional cell.", "The remaining notes are on the crystal's structure and ground state.", "In our tests on compounds of Rh, Ir, Pd, Pt or Au with oxygen or a halogen, the gap in r²SCAN+rVV10 was typically 30 to 50% narrower than HSE06's, which may itself be too wide."], "values": {"refractive_index_at_long_wavelengths": 2.07, "electronic_permittivity": 4.3, "refractive_index_at_589_nm": 2.18, "refractive_index_at_589_nm_by_polarisation": {"along b": 2.13, "at 17° from c": 2.18, "at 11° from a": 2.22}, "birefringence_at_long_wavelengths": 0.068, "birefringence_at_589_nm": 0.09, "abbe_number": 10, "onset_of_direct_absorption_at_1_per_μm_eV": 2.84, "onset_above_band_gap_eV": 0.17, "onset_of_direct_absorption_at_10_per_μm_eV": 2.88, "direct_absorption_at_589_nm_per_μm": 0, "efficiency_of_an_ideal_solar_cell_0.5_μm_thick_by_direct_absorption_percent": 5.9}, "structure": {"cell": {"a": 11.612, "b": 6.852, "c": 7.857, "beta": 118.26}, "sites": [["Tl", "4i", 0.2178, 0, 0.7061], ["Hg", "2a", 0, 0, 0], ["Pd", "2d", 0, 0.5, 0.5], ["Cl", "4i", 0.2272, 0, 0.1363], ["Cl", "8j", 0.0519, 0.2621, 0.3384]], "relaxed_in": "r²SCAN+rVV10", "starting_structure": "a calculated one from the Alexandria database"}, "ground_state": {"method": "r²SCAN+rVV10", "program": "dft", "energy_above_hull_meV_per_atom": 21, "magnetic_order": "none"}, "notes_on_the_results": {"notes": ["Every transition is moved up by 1.24 eV, which makes the least direct gap 2.84 eV, as in HSE06. The band gap in HSE06 is 2.67 eV, and without phonons nothing is absorbed between the two.", "The transition across r²SCAN+rVV10's least direct gap, at the zone-boundary point k = (0.5, 0.5, 0), is forbidden or nearly so: its Kane energy 2|p|²/m is under 0.01 eV. The first transition at that point whose mean Kane energy is 1 eV or more lies 1.53 eV higher. But absorption is strong just above that gap, so the transition across the least direct gap doesn't describe the edge.", "Some polarisation reaches 1 per μm at 2.84 eV, and at 2.97 eV all of them do, a spread of 0.14 eV. The first polarisation lies at 49° from c and the last along b, 90° apart.", "Up to 10 eV, the mean ε₂, smoothed by 0.1 eV, has peaks of 1.4 at 3.0 eV, 5.0 at 4.7 eV, 6.5 at 8.1 eV and 3.6 at 9.6 eV.", "Sunlight (AM1.5G) offers 4.3 mA/cm² above the band gap of 2.67 eV, of which a film 500 nm thick on a mirror, with no reflection at its front, absorbs 2.7 by direct transitions. With only the radiative loss of a perfect absorber with that gap, a film's efficiency would be 5.9%."]}, "run_times": {"this_property": ["HSE06 single point with band energies (10 atoms, 60 k-points, bands at 4 k-points): 37 s on 16 vCPUs (Intel Xeon).", "r²SCAN+rVV10 single point with independent-particle optics (10 atoms, 60 k-points, 108 bands, k·p interpolation between the k-points): 33 s on 4 vCPUs (AMD EPYC).", "r²SCAN+rVV10 single point with independent-particle optics (10 atoms, 60 k-points, 1 k-point for the optics, 24 empty bands): 20 s on 4 vCPUs (AMD EPYC).", "Together these used 13 vCPU-minutes."]}}